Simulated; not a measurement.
{"formula": "Rb3NbPo2Se2", "space_group": "Fmm2", "property": "spin–orbit splittings at the band edges", "method": {"name": "r²SCAN with spin–orbit coupling", "program": "dft", "known_error": "In our tests on 11 semiconductors with no atom heavier than tellurium, r²SCAN's split-off energies were typically 5% under the measured ones (in Carrier and Wei, arXiv:cond-mat/0403409), while its gaps are usually too narrow, and its spin splittings have had only one test against measurement (Sakano et al., arXiv:1205.3005)."}, "notes": ["The bands, and so the gap, were made self-consistent with spin–orbit coupling, with no atom moved.", "Coordinates of k are in the reciprocal axes of the conventional cell.", "The remaining notes are on the crystal's structure and ground state.", "Nearly all the compounds of Po from which the hull is built are copies of like elements' compounds, so a missing competing phase is likelier than usual.", "Without spin–orbit coupling, the gap in r²SCAN+rVV10 of a compound of Pb, Bi or Po can be far wider than the real one, as it is in PbTe and Bi₂Te₃.", "With spin–orbit coupling a gap in r²SCAN+rVV10 is usually too narrow, so it needn't be nearer the real one than the gap without."], "values": {"r²SCAN_gap_without_the_coupling_eV": 1.44, "r²SCAN_gap_with_the_coupling_eV": 1.12, "valence_top_at": "near k = (0.92, 1, 0)", "conduction_bottom_at": "near k = (0, 0.03, 1)", "valence_spin_splitting_meV": 7, "valence_spin_splitting_coefficient_α_eV_Å": 0.07, "conduction_spin_splitting_meV": 6, "conduction_spin_splitting_coefficient_α_eV_Å": 0.19}, "structure": {"cell": {"a": 11.376, "b": 12.761, "c": 8.859}, "sites": [["Rb", "4a", 0, 0, 0], ["Rb", "8b", 0.25, 0.25, 0.0956], ["Nb", "4a", 0, 0, 0.5211], ["Po", "8c", 0, 0.1781, 0.3478], ["Se", "8d", 0.1704, 0, 0.6772]], "relaxed_in": "r²SCAN+rVV10", "starting_structure": "a guess, made by putting other elements into another crystal's structure, with its cell estimated from like compounds, by learned potentials and a fit to DFT's volumes"}, "ground_state": {"method": "r²SCAN+rVV10", "program": "dft", "energy_above_hull_meV_per_atom": 59, "magnetic_order": "none"}, "notes_on_the_results": {"notes": ["Without the coupling, neither edge is a threefold level that lies clear of the other bands, so no split-off energy is given.", "Spins at the valence edge: the band's two branches lie 6.9 meV apart. The edge lies 0.046 Å⁻¹ from the zone-boundary point k = (0, 0, 1), where time reversal makes them meet, and 1.5 meV higher than the band there. Near that point they part by 2αk, with a linear coefficient α of 0.07 eV Å along [1 0 0] and next to nothing across it. The spins keep mostly to one axis, along [0 1 0]. Their component along it makes up 99% of their squared length, with each direction of k weighted by its splitting squared. Rashba's pattern makes up 39% of the spins' squared length, with the same weights.", "Spins at the conduction edge: the band's two branches lie 5.8 meV apart. The edge lies 0.015 Å⁻¹ from the zone-boundary point k = (0, 0, 1), where time reversal makes them meet, and 1.3 meV lower than the band there. Near that point they part by 2αk, with a linear coefficient α of 0.19 eV Å along [0 1 0] and next to nothing across it. The spins keep mostly to one axis, along [1 0 0]. Their component along it makes up 94% of their squared length, with each direction of k weighted by its splitting squared. Rashba's pattern makes up 26% of the spins' squared length, with the same weights."]}, "run_times": {"this_property": ["r²SCAN single point, 2 runs (8 atoms): 21 s (32 k-points) and 40 s (5×5×5 k-mesh) on 4 vCPUs (Intel Xeon).", "r²SCAN single point with band energies, 2 runs (8 atoms, 32 k-points): 21 s (bands at 4 k-points) and 54 s (bands at 52 k-points) on 4 vCPUs (Intel Xeon).", "r²SCAN+SOC single point with band energies (8 atoms, 32 k-points, with a search for the band edges over many further k-points): 5.6 min on 16 vCPUs (Intel Xeon).", "Together these used 99 vCPU-minutes."]}}